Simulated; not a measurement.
{"formula": "YNi4Ge2", "space_group": "P4_2/mnm", "property": "Bader charges", "method": {"name": "r²SCAN, with Bader's analysis of the density", "program": "our DFT code", "known_error": "In our tests on over 100 crystals, our DFT code's and VASP's mean charges of an element differed by 0.01 e in the median, and by about 0.3 e at most, in perchlorates, where our DFT code's match a calculation with all the electrons."}, "notes": ["A Bader charge is not an oxidation state: in a salt it's usually smaller, and in an alloy it also counts how the atoms share the space.", "Our own script averages the atoms' charges, and gives any maximum of the density on a bond between two like atoms of a non-metal or metalloid to those atoms.", "Electrons between the atoms, as in an electride, count as an atom's unless the density has a maximum there."], "structure": {"cell": {"a": 7.246, "c": 3.713}, "sites": [["Y", "2a", 0, 0, 0], ["Ni", "8i", 0.1549, 0.5852, 0], ["Ge", "4f", 0.2794, 0.2794, 0]], "relaxed_in": "r²SCAN", "starting_structure": "a calculated one from the Alexandria database"}, "values": {"mean_charges_e": {"Y": 1.7, "Ni": -0.22, "Ge": -0.42}, "mean_basin_volumes_Å3": {"Y": 14.2, "Ni": 12.7, "Ge": 16.2}}, "ground_state": {"method": "r²SCAN", "program": "our DFT code", "energy_above_hull_meV_per_atom": 28, "magnetic_order": "none"}, "run_times": {"this_property": ["Our DFT code, r²SCAN single point with Bader charges (14 atoms, 448 k-points): 82 s on 4 vCPUs (Intel Xeon)."]}}